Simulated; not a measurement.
{"formula": "Zr4Ru3Ir", "space_group": "Pmmm", "property": "plasma frequency and Fermi velocity", "method": {"name": "r²SCAN", "program": "The DFT code and BoltzTraP2 26.3.1", "known_error": "In our tests on 28 metals, its plasma frequencies missed the measured ones by 13% in the median and were mostly too high, most of all in the magnets Fe and FeSn, at 1.7 and 2.6 times the measured."}, "notes": ["BoltzTraP2 interpolated the bands from 632 irreducible k-points. The sums over the Fermi surface are at 300 K, without spin–orbit coupling. The plasma frequency is Drude's, unscreened. All electrons are taken to have one mean free path λ, which isn't calculated. Correlations that make electrons heavier are left out."], "structure": {"cell": {"a": 3.298, "b": 4.598, "c": 9.189}, "sites": [["Zr", "1a", 0, 0, 0], ["Zr", "1c", 0, 0, 0.5], ["Zr", "2r", 0, 0.5, 0.2481], ["Ru", "1f", 0.5, 0.5, 0], ["Ru", "2s", 0.5, 0, 0.2508], ["Ir", "1h", 0.5, 0.5, 0.5]], "relaxed_in": "r²SCAN", "starting_structure": "a calculated one from the Alexandria database"}, "values": {"plasma_frequency_eV": 4.55, "rms_fermi_velocity_1e5_m_per_s": 5.43, "resistivity_times_mean_free_path_1e-16_ohm_m2": 14.3, "lowest_plasma_frequency_eV": 4.13, "highest_plasma_frequency_eV": 4.87, "resistivity_times_mean_free_path_along_best_axis_1e-16_ohm_m2": 11.9, "resistivity_times_mean_free_path_along_worst_axis_1e-16_ohm_m2": 17.8}, "ground_state": {"method": "r²SCAN", "program": "dft", "energy_above_hull_meV_per_atom": 27, "magnetic_order": "none"}, "notes_on_the_results": {"notes": ["The plasma frequency is 4.87 eV along a, 4.61 along b and 4.13 along c, with a root mean square of 4.55. On their own k-mesh, these sums have 0.47 states per eV and atom at the Fermi level.", "The resistivity times λ is 11.9 × 10⁻¹⁶ Ω m² along a, 14.5 along b and 17.8 along c, with a harmonic mean of 14.3."]}, "run_times": {"this_property": ["r²SCAN single point with band energies (8 atoms, 288 k-points, bands at 107 k-points): 35 s on 4 vCPUs (Intel Xeon).", "r²SCAN single point with band energies, 4 runs (8 atoms, 288 k-points): from 9 s (bands at 249 k-points) to 14 s (bands at 320 k-points) on 16 vCPUs (Intel Xeon), summing to 49 s.", "BoltzTraP2, band interpolation and Boltzmann transport, 3 runs (8 atoms, 11 bands): from 13 s (107 irreducible k-points) to 15 s (249 irreducible k-points) on 4 vCPUs (Intel Xeon), summing to 42 s.", "Together these used 18 vCPU-minutes."]}}